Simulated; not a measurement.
{"formula": "K3PdF6", "space_group": "P2_1/c", "property": "band gap", "method": {"name": "HSE06, without phonons or spin–orbit coupling", "program": "dft", "known_error": "In our one test on a magnet of a 4d or 5d metal HSE06's gap was about 2 eV wider than the measured one, and in 44 magnetic insulators of 3d metals it missed by 0.7 eV on average."}, "notes": ["The least direct gap is taken within one spin.", "HSE06's band edges were sought on its k-mesh, at points where the ground state's bands lie at or near their edges, and where its own levels pointed to a narrower gap. So a place that symmetry doesn't fix is usually taken from those bands, and is only rough.", "Excitations within a partly filled d shell can absorb light far below this gap.", "Coordinates of k are in the reciprocal axes of the conventional cell.", "The remaining notes are on the crystal's structure and ground state.", "r²SCAN can choose the wrong magnetic order, or give one to a crystal that really has none."], "caution": "The crystal's structure or ground state is in some doubt; see the notes after the results.", "values": {"band_gap_eV": 2.79, "gap_type": "indirect", "valence_top_at": "zone-boundary point k = (0.5, 0, 0)", "conduction_bottom_at": "Γ", "least_direct_gap_eV": 2.85, "least_direct_gap_at": "near k = (0.23, 0.21, −0.19)", "sizes_of_the_largest_moments_within_atomic_spheres_μB": {"Pd": 0.62, "F": 0.12}}, "structure": {"cell": {"a": 6.11, "b": 6.499, "c": 10.524, "beta": 125.08}, "sites": [["K", "2a", 0, 0, 0], ["K", "4e", 0.2257, 0.0601, 0.7478], ["Pd", "2d", 0.5, 0, 0.5], ["F", "4e", 0.1997, 0.1716, 0.461], ["F", "4e", 0.2476, 0.7275, 0.4271], ["F", "4e", 0.3901, 0.0483, 0.2869]], "relaxed_in": "r²SCAN", "starting_structure": "a calculated one from the Alexandria database"}, "ground_state": {"method": "r²SCAN", "program": "dft", "energy_above_hull_meV_per_atom": 8, "band_gap_eV": 1.01, "magnetic_order": "ferromagnetic", "kind_of_order_is_decided_in_this_method": false}, "notes_on_the_results": {"notes": ["Both edges belong to the majority spin.", "The remaining notes are on the crystal's structure and ground state.", "The magnetic order is undecided, since the lowest states are too close to rank with confidence.", "The gap depends on the order: in r²SCAN and on the same k-points, another state, with opposed spins and no net moment, has a gap that is 0.10 eV wider."]}, "run_times": {"this_property": ["HSE06 single point with band energies (20 atoms, 24 k-points, bands at 6 k-points, spin-polarised): 75 s on 16 vCPUs (AMD EPYC)."]}}